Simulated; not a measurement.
{"formula": "Y3AuC", "space_group": "Pnma", "property": "orbital make-up of the electronic states", "method": {"name": "r²SCAN, with Löwdin's projections of the states", "program": "our DFT code", "known_error": "In our tests on 61 crystals, our DFT code and VASP agreed within 0.05 eV on a centre and 1 point on a share nine times in ten, but another choice of orbitals often changes a share by 10 to 60% of itself, and typically moves a centre by 0.1 eV, or by 0.3 for an early metal's d and 0.7 for a metal's p."}, "notes": ["Our DFT code projects the states on free atoms' orbitals, made orthogonal by Löwdin's method, and our own script averages over energy, so counts and shares are approximate.", "A shell's centre is the mean energy of the middle 80% of its filled states, over all its element's atoms, and its marks are the means around their 10% and 90% points. Its count includes its share of the bonds, so a formally empty shell has one too.", "Energies are from the Fermi level, and states are counted down to −12 eV, or −17 for Y 4d and C 2p. A shell may have gaps between its marks, so its centre is a mean and needn't be a level. Weight in a distant band can pull a mark far out, and the centre too.", "Densities of states are of both spins, and are converged to about 5%, except beside narrow peaks and in dips. Those at the Fermi level are averaged over about 0.1 eV, so beside a steep edge they take in its tail.", "The rest of the states lies in shells that aren't named, such as most elements' outer s, or in no orbital, as between the atoms. Most metals' empty p shells aren't projected on, so their neighbours' counts and shares take in part of that weight.", "The d shell of Y is wide enough to take in part of the neighbours' states, so its weight in the filled states and at the Fermi level can be too high.", "These states are calculated without spin–orbit coupling, which would split Au 5d.", "The remaining notes are on the crystal's structure and ground state.", "r²SCAN can give a metal moments that are too large, or that the real one lacks, and can choose the wrong order."], "structure": {"cell": {"a": 8.877, "b": 3.678, "c": 13.958}, "sites": [["Y", "4c", 0.0012, 0.25, 0.1019], ["Y", "4c", 0.1813, 0.25, 0.5317], ["Y", "4c", 0.3076, 0.25, 0.8079], ["Au", "4c", 0.4114, 0.25, 0.1887], ["C", "4c", 0.1676, 0.25, 0.9552]], "relaxed_in": "r²SCAN", "starting_structure": "a calculated one from the Alexandria database"}, "values": {"filled_shells": {"Y 4d": {"electrons_per_atom": 2.0, "centre_eV": null, "lower_mark_eV": null, "upper_mark_eV": -0.2}, "Au 5d": {"electrons_per_atom": 9.6, "centre_eV": -4.94, "lower_mark_eV": -5.2, "upper_mark_eV": -4.5}, "C 2p": {"electrons_per_atom": 3.4, "centre_eV": -1.97, "lower_mark_eV": -2.9, "upper_mark_eV": -1.0}}, "states_at_the_fermi_level_per_eV_per_atom": 0.75, "mean_states_per_eV_per_atom_in_ranges_from_the_fermi_level": {"−1.5 to 0 eV": 0.54, "−0.3 to 0 eV": 0.85, "0 to 0.3 eV": 0.64, "0 to 1.5 eV": 0.65}, "shares_at_the_fermi_level_percent": {"Y 4d": 72, "C 2p": 6, "Au 5d": 1, "the rest": 21}, "states_at_the_fermi_level_per_eV_per_atom_of_its_element": {"Y 4d": 0.9, "Au 5d": 0.056, "C 2p": 0.21}}, "ground_state": {"method": "r²SCAN", "program": "our DFT code", "energy_above_hull_meV_per_atom": 21, "magnetic_order": "ferromagnetic", "kind_of_order_is_decided_in_this_method": false}, "notes_on_the_results": {"notes": ["Part of Y 4d lies far down, among the s bands, which pull its lower mark down to −6.3 eV, and can pull its centre too, which comes out at −1.96 eV, so neither is given as a value.", "Within 1.5 eV of the Fermi level the density of states, per eV and atom and averaged over about 0.1 eV, is highest (0.91) at −0.10 eV. Within 1.5 eV of the Fermi level it is lowest (0.19) at −1.30 eV.", "The remaining notes are on the crystal's structure and ground state.", "The crystal lies 21 meV per atom above another structure of this formula, one built by analogy with a form of Sc₃AuC, in space group Pnma too but with its atoms arranged differently."]}, "run_times": {"this_property": ["Our DFT code, r²SCAN single point with density of states (20 atoms, 120 k-points, 720-point k-mesh for the density of states, spin-polarised): 4.2 min on 16 vCPUs (Intel Xeon)."]}}